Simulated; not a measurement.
{"formula": "Sr4CaSe5", "space_group": "I4/mmm", "property": "band gap", "method": {"name": "HSE06, without phonons or spin–orbit coupling, but for the values that name the coupling", "program": "dft", "known_error": "In our tests on 150 semiconductors to which it gave 1 to 4 eV, HSE06 missed the measured gap by 0.3 eV on average, and was up to about 1 eV too narrow in ionic ones."}, "notes": ["HSE06's band edges were sought on its k-mesh, at points where the ground state's bands lie at or near their edges, and where its own levels pointed to a narrower gap. So a place that symmetry doesn't fix is usually taken from those bands, and is only rough.", "The change that spin–orbit coupling makes to the gap is from HSE06 made self-consistent with it.", "In our tests on 16 gaps under 4 eV, HSE06 with the coupling was 0.2 eV narrower than measured on average, and it can be 1 eV narrower in an ionic crystal.", "Coordinates of k are in the reciprocal axes of the conventional cell."], "values": {"band_gap_eV": 3.03, "gap_type": "indirect", "valence_top_at": "Γ", "conduction_bottom_at": "zone-boundary point k = (0, 0, 1)", "least_direct_gap_eV": 3.09, "least_direct_gap_at": "near k = (0, 0, 0.67)", "band_gap_with_spin_orbit_eV": 2.88, "least_direct_gap_with_spin_orbit_eV": 2.95}, "structure": {"cell": {"a": 4.374, "c": 30.867}, "sites": [["Sr", "4e", 0, 0, 0.199], ["Sr", "4e", 0, 0, 0.4015], ["Ca", "2a", 0, 0, 0], ["Se", "2b", 0, 0, 0.5], ["Se", "4e", 0, 0, 0.0972], ["Se", "4e", 0, 0, 0.3003]], "relaxed_in": "r²SCAN+rVV10", "starting_structure": "a calculated one from the Alexandria database"}, "ground_state": {"method": "r²SCAN+rVV10", "program": "dft", "energy_above_hull_meV_per_atom": 13, "band_gap_eV": 2.55, "magnetic_order": "none"}, "notes_on_the_results": {"notes": ["At their nearest, the two edges' k-points lie 0.20 Å⁻¹ apart."]}, "run_times": {"this_property": ["HSE06 single point with band energies, 2 runs (10 atoms, bands at 4 k-points): 15 s (25 k-points) and 27 s (49 k-points) on 16 vCPUs (AMD EPYC).", "r²SCAN+SOC single point with band energies (10 atoms, 25 k-points, with a search for the band edges over many further k-points): 8 s on 16 vCPUs (AMD EPYC).", "HSE06+SOC single point with band energies, 2 runs (10 atoms, 25 k-points): 57 s (bands at 1 k-point) and 64 s (bands at 2 k-points) on 32 vCPUs (AMD EPYC).", "r²SCAN single point, 2 runs (10 atoms): 6 s (49 k-points) and 10 s (144 k-points) on 4 vCPUs (AMD EPYC).", "r²SCAN single point with band energies, 3 runs (10 atoms, 49 k-points): from 7 s (bands at 6 k-points) to 14 s (bands at 33 k-points) on 4 vCPUs (AMD EPYC), summing to 29 s.", "Together these used 81 vCPU-minutes."]}}